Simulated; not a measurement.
{"formula": "RbAg2Br3", "space_group": "Cmcm", "property": "relaxed structure and formation energy", "method": {"name": "r²SCAN+rVV10", "program": "dft"}, "notes": ["A learned potential took the relaxation's first steps, and DFT finished it. No distortion of lower symmetry was looked for, except any that an order of spins or orbitals brings, so the crystal may be unstable against one.", "The hull is built from a list of measured and predicted phases of these elements, in the same method. Most of those were relaxed by a learned potential and then loosely by DFT, which in a few left the potential's cell as it was.", "In our tests the cohesive energies of 22 transition metals missed by 0.4 eV per atom on average, and a compound carries its elements' errors in proportion.", "A label such as Br1 counts that element's sites, in the structure's order.", "The formation energy is relative to bcc Rb, fcc Ag and solid Br₂.", "Our list of phases has no other structure of this formula, so none was compared.", "r²SCAN+rVV10 puts Cu's and Ag's filled d levels too high, so such a compound's gap is typically 1 to 2 eV too narrow, and can close."], "structure": {"cell": {"a": 10.034, "b": 13.369, "c": 5.64}, "sites": [["Rb", "4c", 0, 0.2175, 0.25], ["Ag", "8e", 0.3094, 0, 0], ["Br", "4c", 0, 0.6139, 0.25], ["Br", "8g", 0.1969, 0.8553, 0.25]], "relaxed_in": "r²SCAN+rVV10", "before_relaxation": {"source": "a calculated one from the Alexandria database", "space_group": "Cmcm", "cell": {"a": 10.263, "b": 14.007, "c": 5.819}, "sites": [["Rb", "4c", 0, 0.2267, 0.25], ["Ag", "8e", 0.3075, 0, 0], ["Br", "4c", 0, 0.6077, 0.25], ["Br", "8g", 0.1995, 0.861, 0.25]]}}, "values": {"formation_energy_eV_per_atom": -0.919, "energy_above_hull_meV_per_atom": 40, "cohesive_energy_eV_per_atom": 2.85, "band_gap_eV": 2.39, "gap_is_direct": true, "least_direct_gap_eV": 2.39, "density_g_per_cm3": 4.75, "volume_Å3_per_atom": 31.53, "magnetic_order": "none", "dimensions_of_bonding": 3, "is_polar": false, "nearest_neighbours_Å": {"Ag–Br": 2.65, "Rb–Br": 3.56}, "neighbours": {"Rb": "8 Br (2 at 3.56, 4 at 3.58 and 2 at 3.61 Å)", "Ag": "4 Br (2 at 2.65 and 2 at 2.82 Å) and 2 Ag at 2.82 Å [AgBr₄, with angles of 95, 99, 115 and 130°]", "Br1": "4 Ag at 2.82 Å and 2 Rb at 3.61 Å", "Br2": "2 Ag at 2.65 Å (64° apart) and 3 Rb (1 at 3.56 and 2 at 3.58 Å)"}, "lowest_mixture_of_other_formulas": [{"formula": "AgBr", "space_group": "Fm-3m", "share_of_atoms": 0.5, "formation_energy_eV_per_atom": -0.436, "structure_is_from": "the Materials Project"}, {"formula": "Rb2AgBr3", "space_group": "Pnma", "share_of_atoms": 0.5, "formation_energy_eV_per_atom": -1.481, "structure_is_from": "the Materials Project"}], "energy_above_that_mixture_meV_per_atom": 40}, "notes_on_the_results": {"notes": ["Through its 4 Br, Ag shares edges with 3 Ag, and corners with 2 Ag (Ag–Br–Ag 115°). That count leaves out Rb.", "The relaxed crystal is itself among the listed phases, one built by analogy with a form of RbCu₂Br₃.", "No moments survive from a start with parallel spins.", "The band gap is direct, at Γ."], "on_the_method": {"known_error": "On compounds with a large volume per atom in our tests, it missed measured formation enthalpies by 0.06 eV per atom and volumes by 1.7% on average. Its competing phases and elements may have used any of our builds. Put on one zero, their energies agreed within 0.13 meV per atom in nine of ten, but about one magnetic run in fifty ended in another state."}}, "run_times": {"relaxation_and_ground_state": ["The learned potential PET-MAD, first guess at the structure, which DFT may not use (12 atoms): 12 s on 4 vCPUs (Intel Xeon).", "r²SCAN+rVV10 single point, 2 runs (12 atoms): 27 s (120 k-points) and 30 s (32 k-points, spin-polarised) on 4 vCPUs (Intel Xeon).", "r²SCAN+rVV10 relaxation (12 atoms, 32 k-points, 6 steps): 19 s on 16 vCPUs (Intel Xeon).", "r²SCAN+rVV10 single point with band energies (12 atoms, 32 k-points, bands at 33 k-points): 9 s on 16 vCPUs (Intel Xeon).", "r²SCAN+rVV10 single point with band energies (12 atoms, 32 k-points, bands at 4 k-points): 17 s on 4 vCPUs (Intel Xeon).", "Together these used 13 vCPU-minutes."]}}